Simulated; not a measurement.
{"formula": "GaAlP2", "space_group": "R3m", "property": "point defect", "of": {"defect": "P on Al's site"}, "method": {"name": "r²SCAN supercell at one k-point, searched from several starting structures in PBEsol, corrected for its size, and set against HSE06's band edges", "program": "VASP 6.6.1, with our DFT code for the band edges and the permittivity, and pydefect 0.10.1 for the correction", "known_error": "This sort of defect wasn't checked systematically, but donors' levels deeper than 0.1 eV were 0.4 eV from measured ones on average, and anion vacancies' 0.6 eV; formation energies were 0.5 eV off for Schottky and Frenkel pairs, nearly all in halides, and a like calculation of neutral oxygen vacancies was 0.8 eV off."}, "notes": ["Charges from +2 to −4 were calculated, in a supercell of 48 atoms whose images lie 10.2 Å apart. There, at one mean-value k-point, away from Γ, VASP relaxed 24 defect structures with PBEsol, and then, with r²SCAN, the best at each charge that the defect held. A relaxation stops, often at its first step in the second functional, once it is predicted to gain under 4 meV more in the first or 8 meV in the second, and that gain is counted. One that runs out of steps may have up to 50 meV left. The size correction (after Kumagai and Oba) uses a static permittivity of 10.4 to 10.5 by axis.", "Only the nearest neighbours are listed, so longer bonds may be left out.", "The remaining notes are on the crystal's structure and ground state.", "The gap in r²SCAN is typically 20 to 30% too narrow, by our tests."], "caution": "Some of these results are doubtful; see the notes after them.", "values": {"host_band_gap_eV": 2.26, "stable_charges": [2, 1, 0, -1], "transition_levels": [{"charges": "+2/+1", "above_valence_band_eV": 1.17, "below_conduction_band_eV": 1.09}, {"charges": "+1/0", "above_valence_band_eV": 1.44, "below_conduction_band_eV": 0.83}, {"charges": "0/-1", "above_valence_band_eV": 2.1, "below_conduction_band_eV": 0.16}], "formation_energy_with_fermi_level_at_valence_band_top_eV": {"+2": -0.45, "+1": 0.72, "0": 2.16, "-1": 4.25, "-2": 6.83}, "formation_energy_with_fermi_level_in_mid_gap_eV": 1.81, "growth_for_these_energies": {"favours_the_defect": "most", "chemical_potentials_from_elements_at_0_K_eV": {"P": 0.0, "Al": -1.49}, "in_equilibrium_with": ["elemental P", "solid GaP from the Materials Project"]}, "opposite_growth": {"chemical_potentials_from_elements_at_0_K_eV": {"P": -1.05, "Al": -0.44}, "in_equilibrium_with": ["elemental Ga", "solid AlP from the Materials Project"], "adds_to_formation_energy_eV": 2.1}, "unpaired_electrons": {"+2": 0, "+1": 1, "0": 0, "-1": 1}, "capture_of_a_carrier": {"charge_before": 1, "captures": "hole", "zero_phonon_line_eV": 1.17, "relaxation_energy_eV": 0.31, "mean_phonon_energy_meV": 37, "huang_rhys_factor": 8.4, "classical_barrier_to_nonradiative_capture_eV": 0.61, "emission_peak_if_radiative_eV": 0.87, "emission_width_at_300_K_eV": 0.32}}, "structure": {"cell": {"a": 3.866, "c": 18.936}, "sites": [["Ga", "3a", 0, 0, 0], ["Al", "3a", 0, 0, 0.4997], ["P", "3a", 0, 0, 0.125], ["P", "3a", 0, 0, 0.6249]], "relaxed_in": "r²SCAN", "starting_structure": "a guess, made by putting other elements into another crystal's structure, and relaxing or resizing it with learned potentials"}, "ground_state": {"method": "r²SCAN", "program": "our DFT code", "energy_above_hull_meV_per_atom": 3, "magnetic_order": "none"}, "notes_on_the_results": {"notes": ["Aligned by the mean electrostatic potential, HSE06's valence-band top lies 0.29 eV below r²SCAN's, and its conduction-band bottom 0.09 eV above r²SCAN's, whose gap is 1.89 eV with the supercell's settings. Unless it is said below, a deep level stays put while those edges move, so its depth changes by that edge's shift.", "At a charge of +2, it has 4 P at 2.25 Å, where Al had 4 P at 2.37 Å. At a charge of +1, with one unpaired electron and 68% of the atoms' spin on three P, it has 4 P at 2.29 to 2.41 Å, where Al had 4 P at 2.37 Å. At a charge of 0, it has 3 P at 2.24 Å, where Al had 4 P at 2.37 Å (of which 1 P is now 3.48 Å away), and lies 1.2 Å off the site. At a charge of −1, with one unpaired electron and 72% of the atoms' spin on three P, it has 3 P at 2.28 to 2.33 Å, where Al had 4 P at 2.37 Å (of which 1 P is now 3.25 Å away), and lies 1.0 Å off the site.", "At a charge of −2 it or the atoms near it can rearrange, but the best such structure that was found misses being stable by 0.31 eV where it comes nearest: it has 3 P at 2.29 to 2.43 Å, where Al had 4 P at 2.37 Å (of which 1 P is now 3.10 Å away), and lies 0.9 Å off the site.", "These energies put the crystal 3 meV per atom above its competing phases of other formulas, which is within the functional's error, so it is taken as level with them, which narrows the chemical potentials' range or fixes them.", "At a charge of +1 the defect can capture a hole from the valence-band top, which frees 1.17 eV. The atoms then move, by 1.8 amu^½ Å in mass-weighted distance, and give 0.31 eV to phonons, so the emission peaks at 0.87 eV. Of that relaxation, 0.04 eV is the correction for the cell's size, mostly for the ions' polarisation beyond it. The motion and its forces are only those within the cell. By the forces that set off that motion, the phonons' mean energy is 37 meV, and so the Huang–Rhys factor is 8.4. That makes the band 0.25 eV wide at half its height in the cold, and 0.32 eV at 300 K. The two states' parabolas cross 0.61 eV up, which is the classical barrier to capture without light. Any error in HSE06's gap passes into these energies. Stiff modes rule the phonons' mean energy, so the Huang–Rhys factor is a lower bound. In our tests in GaN, this method's emission peaks were 0.15 to 0.9 eV too low.", "With the Fermi level at the valence-band top, the formation energy is 9.82 eV at a charge of −3 and 12.65 eV at −4. By these runs those charges are never stable, and in a larger cell the defect may not keep them.", "With the Fermi level less than 0.22 eV above the valence-band top its energy is below zero, so it would form until it had pushed the Fermi level back."]}, "run_times": {"this_property": ["Our DFT code, r²SCAN single point (4 atoms, 108 k-points): 4 s on 4 vCPUs (AMD EPYC).", "Our DFT code, HSE06 single point with band energies (4 atoms, 108 k-points, bands at 1 k-point): 13 s on 16 vCPUs (AMD EPYC).", "Our DFT code, r²SCAN single point with band energies (4 atoms, 256 k-points, bands at 4 k-points): 3 s on 4 vCPUs (AMD EPYC).", "Our DFT code, r²SCAN DFPT Γ-point phonons, permittivity and Born charges with their ground state (4 atoms, 196 k-points, further k-points of its own for the field's response): 23 s on 4 vCPUs (AMD EPYC).", "pydefect, finite-size charge corrections, 28 runs: 1 to 2 s each on 4 vCPUs (AMD EPYC), summing to 49 s.", "Its runs, timed or not, include those on the perfect crystal, and any on an element, but not those behind its hull of competing phases."]}}